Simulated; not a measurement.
{"formula": "Y2Ir4AlSi3", "space_group": "P-4m2", "property": "optical response and colour of a metal", "method": {"name": "r²SCAN", "program": "dft", "known_error": "In our tests on 21 metals, its reflectance near 633 nm missed the measured one by 4 percentage points in the median, but by 19 to 28 in copper, TiN and AuAl₂, and in an earlier test by 38 in VN."}, "notes": ["The spectrum is that of independent particles, without local fields or spin–orbit coupling. The free electrons' damping isn't calculated, but taken as 0.1 eV. The transitions between bands are smeared by 0.1 eV, and their lifetimes, which would smooth peaks and dips, are left out.", "A reflectance is a flat surface's at normal incidence, and the colour is that of its mirror reflection in daylight. They and ε are means over polarisations. The film is free-standing and has that mean ε, and the sunlight is AM1.5G. The sphere is far smaller than the wavelength, and a value for a range is a mean over photon energy.", "The lowest plasmon is taken as the first energy at which ε₁ rises through zero with an ε₂ under 2, or under 5 if that zero is sharp. The strongest peak of energy loss can lie far higher. Over 8 eV ε₁ often grazes zero, so the plasmon can be many eV wide, and another zero could have counted. Its energy hasn't been tested against measurement."], "structure": {"cell": {"a": 4.091, "c": 10.034}, "sites": [["Y", "2g", 0, 0.5, 0.2489], ["Ir", "1a", 0, 0, 0], ["Ir", "1b", 0.5, 0.5, 0], ["Ir", "2g", 0, 0.5, 0.6371], ["Al", "1c", 0.5, 0.5, 0.5], ["Si", "1d", 0, 0, 0.5], ["Si", "2g", 0, 0.5, 0.872]], "relaxed_in": "r²SCAN", "starting_structure": "a calculated one from the Alexandria database"}, "values": {"unscreened_plasma_energy_of_free_electrons_eV": 4.03, "least_unscreened_plasma_energy_over_polarisations_eV": 3.06, "polarisation_of_plasmon_and_onset": "across c", "lowest_plasmon_eV": 19.42, "interband_onset_eV": null, "reflectance_percent": {"450 nm": 49, "550 nm": 48, "633 nm": 53, "650 nm": 53}, "permittivity_at_633_nm": {"ε1": -0.12, "ε2": 16}, "interband_ε2": {"0.5 eV": 54, "0.75 eV": 31, "1 eV": 37, "1.25 eV": 19, "1.5 eV": 19, "2 eV": 16, "3 eV": 10, "5 eV": 7.5}, "plasmonic_quality_−ε1/ε2_at_633_nm": 0.01, "colour_CIELAB": {"L*": 76, "a*": 3, "b*": 1, "C*": 3}, "sunlight_absorbed_by_an_opaque_piece_percent": 45, "daylight_through_a_10_nm_film_percent": 30, "width_of_hyperbolic_range_eV": 0.0, "absorption_of_a_small_sphere_in_water_um2_per_um3": {"400 to 700 nm": 17, "700 to 1350 nm": 6.4}, "mean_interband_ε2_from_800_to_2500_nm": 29}, "ground_state": {"method": "r²SCAN", "program": "dft", "energy_above_hull_meV_per_atom": 4, "magnetic_order": "none"}, "notes_on_the_results": {"notes": ["The free electrons' plasma energy is 4.03 eV (4.4 across c and 3.1 along c). The plasmon is given for light polarised across c, where the crystal conducts best. That polarisation's ε₁ first rises through zero at 1.26 eV, but with an ε₂ of 13 that is too damped to count as a plasmon. The lowest zero that is sharp, or has little loss, is the plasmon at 19.42 eV.", "For light polarised across c, the ε₂ of the transitions between bands is already over 1 at 0.3 eV, the lowest energy that is looked at, so no onset is given. A clear window, in which it stays under 1 just above the plasmon, is looked for only where the plasmon lies under 5 eV.", "At 633 nm, by axis, ε is 5.2 + 16i across c and −11 + 15i along c. Depending on the polarisation, it reflects 46% across c and 66% along c, a contrast of 20 points.", "The absorption of a small sphere of it in water has no strong, clear peak between 0.5 and 5 eV, but rises to 49 μm² per μm³ by 5 eV. The sphere's plasmon needs ε₁ near −3.5 and a small ε₂.", "From 1.26 eV to 2.54 eV, ε₁ is negative for one polarisation and positive for another, and that is the widest of several such stretches. But to count as hyperbolic it has to be larger in size than ε₂ in both, and no such range is 0.05 eV wide. Within that stretch it comes nearest at 2.26 eV, where ε is 6.0 + 16i across c and −3.8 + 10i along c."]}, "run_times": {"this_property": ["r²SCAN single point with independent-particle optics (10 atoms, 384 k-points, 192-point k-mesh for the optics, 137 bands, k·p interpolation between the k-points): 1.8 min on 4 vCPUs (AMD EPYC)."]}}